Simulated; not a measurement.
{"formula": "Fr2KLaBr6", "space_group": "Fm-3m", "property": "band gap", "method": {"name": "HSE06, without phonons or spin–orbit coupling, but for the values that name the coupling", "program": "dft"}, "notes": ["The change that spin–orbit coupling makes to the gap is from HSE06 made self-consistent with it.", "The remaining notes are on the crystal's structure and ground state.", "Nearly all the compounds of Fr from which the hull is built are copies of like elements' compounds, so a missing competing phase is likelier than usual."], "values": {"band_gap_eV": 5.3, "gap_type": "direct", "valence_top_at": "Γ", "conduction_bottom_at": "Γ", "least_direct_gap_eV": 5.3, "band_gap_with_spin_orbit_eV": 5.19, "least_direct_gap_with_spin_orbit_eV": 5.19}, "structure": {"cell": {"a": 11.933}, "sites": [["Fr", "8c", 0.25, 0.25, 0.25], ["K", "4a", 0, 0, 0], ["La", "4b", 0.5, 0.5, 0.5], ["Br", "24e", 0.2568, 0, 0]], "relaxed_in": "r²SCAN+rVV10", "starting_structure": "a guess, made by putting other elements into another crystal's structure, with its cell estimated from like compounds, by learned potentials and a fit to DFT's volumes"}, "ground_state": {"method": "r²SCAN+rVV10", "program": "dft", "energy_above_hull_meV_per_atom": 38, "band_gap_eV": 4.73, "band_gap_with_spin_orbit_eV": 4.6, "magnetic_order": "none"}, "notes_on_the_results": {"on_the_method": {"known_error": "In our tests on ten ionic halides to which it gave 4 to 6 eV, HSE06 was 1.1 to 2.6 eV narrower than the measured band gap."}}, "run_times": {"this_property": ["HSE06 single point with band energies (10 atoms, 16 k-points, bands at 2 k-points): 14 s on 16 vCPUs (Intel Xeon).", "HSE06 single point (10 atoms, 2×2×2 k-mesh): 9 s on 16 vCPUs (Intel Xeon).", "HSE06+SOC single point (10 atoms, 2×2×2 k-mesh): 2.1 min on 32 vCPUs (Intel Xeon).", "Together these used 72 vCPU-minutes."]}}